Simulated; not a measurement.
{"series": "W on Mo's site in different crystals", "what_changes": "the host, in order of its band gap", "about": "These values are gathered from the members' own records, and the series may have further members that aren't given here. A pair of members is compared in the methods that have both. The methods disagree on it if two put it in opposite orders, each by more than any stated margin, and it's otherwise too close to tell if one is within that margin. Signs are counted likewise. A percentage is null where the mean size is within the margin. Agreement between methods doesn't show that they're right.", "quantities": [{"quantity": "formation energy from the elements at 0 K, with the Fermi level in mid-gap, in eV", "methods_and_checks": ["The guest comes from its element at 0 K, and any atom that it replaces returns to its own, so no compound limits their chemical potentials. The Fermi level is in the middle of HSE06's gap, and each method has its own lowest charge there. The elements have r²SCAN's structures and magnetic orders in each method, but for weak moments and moves worth under 0.05 eV, and any change that r²SCAN found in a larger supercell is added in each. Unless it's noted otherwise, the r²SCAN and rev-vdW-DF2 values are VASP's, shifted by our DFT code's difference from it on single points in r²SCAN. The HSE06 value comes from the same code and supercells as its levels, with no dispersion forces. The rev-vdW-DF2 value comes from single points in VASP on r²SCAN's structures and spins, at each charge within 0.5 eV of the lowest in r²SCAN. HSE06's and rev-vdW-DF2's formation energies haven't been checked against measurements."], "members": [{"member": "MoTe2 (P6_3/mmc)", "note": "HSE06's value rests on elemental Mo and W, and a hybrid is poorly suited to a metal with partly filled d bands.", "r²SCAN+rVV10": 0.65, "HSE06": 0.6, "rev-vdW-DF2": 0.6}, {"member": "MoSe2 (P6_3/mmc)", "note": "HSE06's value rests on elemental Mo and W, and a hybrid is poorly suited to a metal with partly filled d bands.", "r²SCAN+rVV10": 0.41, "HSE06": 0.35, "rev-vdW-DF2": 0.37}, {"member": "MoS2 (P6_3/mmc)", "note": "HSE06's value rests on elemental Mo and W, and a hybrid is poorly suited to a metal with partly filled d bands.", "r²SCAN+rVV10": 0.21, "HSE06": 0.16, "rev-vdW-DF2": 0.18}, {"member": "MoS2 (R3m)", "note": "HSE06's value rests on elemental Mo and W, and a hybrid is poorly suited to a metal with partly filled d bands.", "r²SCAN+rVV10": 0.21, "HSE06": 0.16, "rev-vdW-DF2": 0.19}], "agreement": {"margin": 0.1, "all methods": {"on_each_member's_sign": {"agree": 4, "disagree": 0}, "on_each_pair's_order": {"agree": 5, "disagree": 0, "too_close_to_tell": 1}}, "HSE06 against r²SCAN+rVV10": {"on_each_member's_sign": {"agree": 4, "disagree": 0}, "on_each_pair's_order": {"agree": 5, "disagree": 0, "too_close_to_tell": 1}, "mean_difference": -0.0525, "mean_absolute_difference_as_percent_of_the_mean_size": 14.2, "mean_absolute_difference_in_changes_between_members_as_percent_of_their_mean_size": 2.0}, "rev-vdW-DF2 against r²SCAN+rVV10": {"on_each_member's_sign": {"agree": 4, "disagree": 0}, "on_each_pair's_order": {"agree": 5, "disagree": 0, "too_close_to_tell": 1}, "mean_difference": -0.035, "mean_absolute_difference_as_percent_of_the_mean_size": 9.5, "mean_absolute_difference_in_changes_between_members_as_percent_of_their_mean_size": 6.6}}}]}